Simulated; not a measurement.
{"formula": "C6H4CuN5", "space_group": "P-1", "property": "Seebeck coefficient against doping and temperature", "of": {"carriers": "electrons"}, "method": {"name": "Boltzmann equation at a constant relaxation time, on r²SCAN's bands with spin–orbit coupling and without rVV10", "program": "The DFT code and BoltzTraP2 26.3.1", "known_error": "In our only tests with gaps over 1 eV in r²SCAN, on three oxides and TiCoSb, whose gaps reach 2.2 eV, it fell short of all 14 measured coefficients, typically by a third."}, "notes": ["BoltzTraP2 interpolated the bands from 71 k-points that symmetry leaves distinct, and misses further points near the edges by about 1 meV.", "Each mass is that of one parabolic band with as many electrons and the same conductivity or Seebeck coefficient.", "The values without an axis are for grains of all orientations side by side. In so low a symmetry the axes are the conductivity's principal ones, which are found anew at each doping and temperature.", "While one sign of carrier conducts, the coefficient depends on how the relaxation time changes with energy, and not on its length. The second set of values has scattering in proportion to the density of states, which in doped crystals missed measurements by more, nearly always falling short, and sometimes had the wrong sign.", "Doping only moves the Fermi level in the static crystal's bands, which is crude at 10²¹ per cm³. Phonon drag and polarons are left out, and whether the crystal can be so doped or so heated isn't calculated.", "The remaining notes are on the crystal's structure and ground state.", "The gap in r²SCAN+rVV10 is typically 20 to 30% too narrow, by our tests."], "caution": "Some of these results are doubtful; see the notes after them.", "values": {"net_doping_per_cm3": [1e+18, 1e+19, 1e+20, 1e+21], "seebeck_coefficient_microvolt_per_K": {"300 K": [-719, -521, -323, -126], "600 K": [-769, -571, -372, -173], "900 K": [-803, -605, -407, -209]}, "seebeck_coefficient_with_scattering_by_density_of_states_microvolt_per_K": {"300 K": [-685, -486, -289, -101], "600 K": [-757, -558, -360, -167], "900 K": [-814, -616, -418, -227]}, "seebeck_coefficient_by_axis_microvolt_per_K": {"best conducting": {"300 K": [-730, -532, -333, -133], "600 K": [-764, -565, -366, -162], "900 K": [-785, -587, -388, -186]}, "second": {"300 K": [-697, -498, -300, -100], "600 K": [-759, -561, -363, -169], "900 K": [-826, -628, -431, -242]}, "third": {"300 K": [-713, -515, -318, -139], "600 K": [-813, -614, -417, -225], "900 K": [-839, -641, -442, -243]}}, "conductivity_over_relaxation_time_1e18_per_ohm_m_s": {"300 K": [0.0035, 0.035, 0.35, 2.9], "600 K": [0.0022, 0.022, 0.22, 1.9], "900 K": [0.0016, 0.016, 0.16, 1.5]}, "conductivity_over_relaxation_time_by_axis_1e18_per_ohm_m_s": {"best conducting": {"300 K": [0.0066, 0.066, 0.65, 5.9], "600 K": [0.0042, 0.042, 0.42, 3.7], "900 K": [0.0029, 0.029, 0.29, 2.6]}, "second": {"300 K": [0.0028, 0.028, 0.27, 2.0], "600 K": [0.0015, 0.015, 0.14, 1.2], "900 K": [0.0011, 0.011, 0.11, 1.0]}, "third": {"300 K": [0.0012, 0.012, 0.12, 0.94], "600 K": [0.00091, 0.0091, 0.09, 0.85], "900 K": [0.00081, 0.0081, 0.08, 0.77]}}, "undoped_seebeck_coefficient_microvolt_per_K": {"900 K": -175}, "undoped_seebeck_coefficient_with_scattering_by_density_of_states_microvolt_per_K": {"900 K": -317}, "undoped_seebeck_coefficient_by_axis_microvolt_per_K": {"best conducting": {"900 K": 23}, "second": {"900 K": -401}, "third": {"900 K": -271}}, "undoped_conductivity_over_relaxation_time_1e18_per_ohm_m_s": {"900 K": 4.5e-05}, "undoped_conductivity_over_relaxation_time_by_axis_1e18_per_ohm_m_s": {"best conducting": {"900 K": 6.4e-05}, "second": {"900 K": 4.6e-05}, "third": {"900 K": 2.4e-05}}, "undoped_carriers_of_each_sign_per_cm3": {"900 K": 1.6e+16}, "fermi_level_above_the_conduction_band_bottom_eV": {"300 K": [-0.17, -0.11, -0.05, 0.03], "600 K": [-0.38, -0.26, -0.14, -0.01], "900 K": [-0.61, -0.43, -0.25, -0.06]}, "conductivity_mass_in_electron_masses": {"300 K": [8.0, 8.0, 8.1, 9.6], "600 K": [13, 13, 13, 15], "900 K": [17, 17, 18, 19]}, "seebeck_mass_in_electron_masses": {"300 K": [5.8, 5.7, 5.7, 4.8], "600 K": [4.2, 4.2, 4.2, 3.8], "900 K": [3.7, 3.7, 3.7, 3.5]}, "highest_power_factor_over_relaxation_time_1e10_W_per_m_K2_s": {"300 K": 5.5, "600 K": 5.8, "900 K": 6.3}, "doping_at_that_power_factor_per_cm3": {"300 K": 5e+20, "600 K": 8e+20, "900 K": 1e+21}, "seebeck_coefficient_at_that_power_factor_microvolt_per_K": {"300 K": -188, "600 K": -196, "900 K": -209}, "gap_of_these_bands_eV": 1.88}, "structure": {"cell": {"a": 5.751, "b": 7.613, "c": 7.973, "alpha": 69.9, "beta": 76.37, "gamma": 84.86}, "sites": [["Cu", "2i", 0.2261, 0.3663, 0.1181], ["C", "2i", 0.0476, 0.0711, 0.6925], ["C", "2i", 0.1393, 0.6389, 0.5525], ["C", "2i", 0.1613, 0.9103, 0.806], ["C", "2i", 0.1756, 0.1623, 0.515], ["C", "2i", 0.1838, 0.8676, 0.2534], ["C", "2i", 0.2767, 0.7186, 0.3782], ["N", "2i", 0.0575, 0.7464, 0.9158], ["N", "2i", 0.0844, 0.302, 0.3933], ["N", "2i", 0.2382, 0.6358, 0.9742], ["N", "2i", 0.3962, 0.9031, 0.796], ["N", "2i", 0.4408, 0.7314, 0.9016], ["H", "2i", 0.2063, 0.5242, 0.6554], ["H", "2i", 0.2895, 0.9358, 0.1178], ["H", "2i", 0.3541, 0.1151, 0.4669], ["H", "2i", 0.4556, 0.6665, 0.3396]], "relaxed_in": "r²SCAN+rVV10", "starting_structure": "a measured one from the Crystallography Open Database"}, "ground_state": {"method": "r²SCAN+rVV10", "program": "dft", "energy_above_hull_meV_per_atom": 272, "magnetic_order": "none"}, "notes_on_the_results": {"notes": ["The electrons are so heavy that they may hop rather than move in bands, which the calculation assumes.", "The bands have a gap of 1.88 eV, against a gap of 1.90 eV without spin–orbit coupling.", "Within 0.3 eV of their bottom, the conduction bands have minima at the zone-boundary point k = (0.5, 0.5, 0.5) (one valley), at the zone-boundary point k = (0, 0.5, 0) (one valley, 0.14 eV higher), at the zone-boundary point k = (0.5, 0, 0.5) (one valley, 0.16 eV higher) and at the zone-boundary point k = (0.5, 0, 0) (one valley, 0.23 eV higher). Here k is in the reciprocal axes of the conventional cell. Valleys with a barrier of under 15 meV between them count as one.", "The undoped values hang on the gap, and the coefficient above all on the assumption that electrons and holes have the same relaxation time. At 900 K they hold only for a perfect crystal, since a real one's defects can outnumber so few carriers. At 900 K the coefficient can be tens of μV/K off, since the sums count no state over 18 kT from the Fermi level. At 300 and 600 K the gap is too wide for the sums to give them.", "The highest power factor is sought among the dopings of 10¹⁷ to 10²¹ per cm³ that give the coefficient the carriers' own sign, and leave the Fermi level within 0.5 eV of the gap. At 900 K it is still rising at one of those limits.", "The remaining notes are on the crystal's structure and ground state.", "Its volume ends 6% smaller than in the measured structure from which it began. The calculation leaves out thermal and zero-point expansion."]}, "run_times": {"this_property": ["r²SCAN single point, 2 runs (32 atoms): 7 s (36 k-points) and 13 s (140 k-points) on 16 vCPUs (AMD EPYC).", "r²SCAN single point with band energies, 3 runs (32 atoms, 36 k-points): from 9 s (bands at 30 k-points) to 22 s (bands at 146 k-points) on 16 vCPUs (AMD EPYC), summing to 42 s.", "r²SCAN+SOC single point with band energies, 2 runs (32 atoms, 36 k-points): 44 s (bands at 71 k-points) and 48 s (bands at 40 k-points) on 16 vCPUs (Intel Xeon).", "BoltzTraP2, band interpolation and Boltzmann transport (32 atoms, 15 bands, 71 irreducible k-points): 5 s on 4 vCPUs (Intel Xeon).", "BoltzTraP2, band interpolation and search for valleys (32 atoms, 15 bands, 71 irreducible k-points): 2 s on 4 vCPUs (Intel Xeon).", "Together these used 42 vCPU-minutes."]}}